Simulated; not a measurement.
{"fragment": "H", "formula": "H", "covered_by": "CH3CH(CH3)O*, 6 in the cell, or 4.4 a nm²", "face": "C54-TiSi₂(111)", "about": "Part of a network of reactions for the thermal atomic layer deposition of TiSi2 on itself. The slab was cut from the crystal at rev-vdW-DF2's lattice (a = 4.805, b = 8.267, c = 8.541 Å), and is 6.9 Å thick, with its lowest 42% of atoms held and Si outermost. In rev-vdW-DF2 it had the lowest surface energy of 26 endings of 9 low-index faces that aren't polar, each in its smallest cell, at chemical potentials midway between those of the film's equilibria with its two neighbouring solids. In rev-vdW-DF2's tests of this slab with Cl, CO and an adatom, a finer k-mesh than the energies' moved an energy of adsorption by up to 0.01 eV (1.1%), a wider cell (where the site was the same) by 0.006 eV (0.5%), and more held layers by 0.04 eV (3.5%), where the percentages are of those energies' mean size. The film is taken to be this form of the crystal, though it may grow in another, or be amorphous.", "method": "Plane-wave PAW DFT in our DFT code. rev-vdW-DF2 made the structures and vibrations, from starts that learned potentials proposed, and r²SCAN+rVV10, optB88-vdW and RPBE are single points on those structures. optB88-vdW is close kin to rev-vdW-DF2, so their agreement shows little. RPBE has no dispersion, so it binds large fragments too weakly, to the slab and to each other. A star marks what is adsorbed. Energies are electronic, with no zero-point energy unless they say so. PET-MAD ran with D3 dispersion. The slab is Ti24Si48, with its lowest 30 atoms held, in a cell of 1.36 nm² by 25 Å, with a dipole correction. Its k-mesh is 2×2 shifted for structures and 3×3 for energies, which are extrapolated from a Gaussian smearing of 0.2 eV. Each energy had a search for lower electronic states. rev-vdW-DF2's also tested for a magnet, and the other methods have spin only where it found one. In a bond or a structure the slab's atoms are marked (s) and the layer's (l), and z is from the slab's highest atom under the layer alone. Atoms count as bonded within 1.22 times the sum of their covalent radii plus 0.1 Å, and hollows of different stacking aren't told apart. Wavenumbers are with the slab held still, so by the reduced mass the stretch of a bond to one of its atoms is too low, by up to about half where that atom is much the lighter. The layer is held still too, so the stretch of a heavy atom's bond to one of its light atoms can be several times too low. The layer's copies are spectators, and whatever the equation names is added to them. Every structure has that same count, which stay whole on the slab but are arranged anew, and its energy is taken against the layer alone, as its own search arranged it, which needn't be the lowest way. What is added can squeeze the spectators into the rest of a small cell, which can cost more than on a wide face at this coverage. Only a metal atom that is added, bare or in a complex, may bond to spectators, and not if one of its ligands is their like. Any other bond to one counts as another species, and so as another step. Whether such a layer would form, or last at a process's temperature, isn't tested here.", "the_layer_alone_in_rev-vdW-DF2": {"copies_by_their_bonds": {"O to 1 Si": 3, "O to 1 Si and 1 Ti": 3}, "it_rebuilds_the_face": "It moves atoms of the slab by up to about 1.1 Å."}, "known_errors": ["Against 9 binding energies of H, O and small molecules on Ru, Rh and Ir, derived from measurements, the mean absolute error was 0.33 eV (29% of the mean size) in rev-vdW-DF2, 0.49 (43%) in r²SCAN+rVV10, 0.33 (29%) in optB88-vdW and 0.29 (25%) in RPBE. In rev-vdW-DF2, all of them were too strong. RPBE's error is mostly that of NH₃ and two alkanes, which it binds too weakly or not at all. In rev-vdW-DF2, 7 differences between them of over 0.2 eV (0.61 on average) were 25% off, and 100% had the right sign. So rev-vdW-DF2 missed our pass mark (0.2 eV and 25%, with differences under 50% off and 85% right in sign). Trends between faces are barely tested. No measured case had a halogen, a precursor or a large ligand, or was on Mo or a compound.", "That check is of clean faces. Among spectators only two values were checked, water's binding among O on Ru and CO's barrier to burning among O on Rh (with 0.44 of a layer, against the measured 0.5), and the mean absolute error was 0.18 eV (20% of the mean size) in rev-vdW-DF2, 0.33 (37%) in r²SCAN+rVV10, 0.18 (21%) in optB88-vdW and 0.27 (30%) in RPBE. These are too few for a pass.", "A lower arrangement may exist. A fragment that is no step's reactant has seldom had such a start.", "Of 161 random states and tops on covered faces, a search twice as long from another seed found one lower by over 0.1 eV for 29 (18%), by 1.12 eV at most, and only a higher one for 25. It found one for 1 of the 2 that had none.", "In 14 random cases with no spin in the narrower cells, VASP's r²SCAN+rVV10 gave the saddles' heights over their two ends within 0.008 eV of this program's on average (1.0% of their mean size), and 0.04 eV at worst."], "search": "The learned potential PET-MAD relaxed 68 starts, and then 48 changes to the lowest. Some were set aside, as a spectator broke up (8 starts); one of the slab's atoms left its site (2 starts). Another learned potential relaxed the lowest again. DFT relaxed 5 of the proposed structures.", "reaction": "0.5 H2(g) → H*", "its_energy_eV": {"covered": {"rev-vdW-DF2": -0.44, "r²SCAN+rVV10": -0.48, "optB88-vdW": -0.4, "RPBE": -0.17, "range": "0.31 eV, 83% of their mean size (0.08 eV without RPBE)", "signs": "agree"}, "clean": {"rev-vdW-DF2": -0.26, "r²SCAN+rVV10": -0.31, "optB88-vdW": -0.25, "RPBE": -0.13}}, "rise_from_the_clean_face_eV": {"rev-vdW-DF2": -0.18, "r²SCAN+rVV10": -0.17, "optB88-vdW": -0.15, "RPBE": -0.04, "range": "0.14 eV, 104% of their mean size (0.03 eV without RPBE)", "signs": "agree"}, "in_rev-vdW-DF2": {"bonded": "H to 1 Si and 1 Ti", "bonded_on_the_clean_face": "H to 1 Si and 1 Ti", "bonds_to_the_slab_Å": {"H1–Si(s)": [1.63], "H1–Ti(s)": [1.9]}, "bader_charge_e": -0.65, "work_function_eV": {"the_layer_alone": 3.34, "with_it": 3.4}, "wavenumbers_cm-1": "552 1258 1461", "to_the_nearest_spectators_Å": ["H1–O(l) 2.52", "H1–O(l) 2.57", "H1–H(l) 3.22"], "structure_Å": "H1 0.00 0.00 0.04; Ti(s) -0.40 -0.88 -1.59; Si(s) 1.59 0.35 -0.09; O(l) 2.10 -0.13 1.43; O(l) 1.53 2.06 0.22; H(l) -2.10 -1.59 1.89"}, "notes_on_the_results": {"doubts": ["H*, with the layer, moves an atom of the slab by about 1.46 Å, so it doesn't simply lie on the face as that was cut."]}, "run_times": ["a search for a fragment's layers with the learned potential PET-MAD (204 atoms): 7,792 s on 16 vCPUs (AMD EPYC).", "anneals by molecular dynamics, and relaxations with a learned potential, and not DFT (138 atoms): 134 s on one shared H100.", "relaxations with a learned potential, and not DFT, 2 runs (138 to 139 atoms): 2 to 3 s each on one shared H100.", "rev-vdW-DF2 relaxation of a slab in our DFT code, 10 runs (138 to 139 atoms): 145 to 690 s each on 16 vCPUs (AMD EPYC, Intel Xeon).", "rev-vdW-DF2 single point on a slab in our DFT code, with a search for lower electronic states, 3 runs (138 to 139 atoms): 53 to 401 s each on 16 vCPUs (AMD EPYC).", "a search for a fragment's poses with the learned potential PET-MAD (73 atoms): 61 s on 16 vCPUs (AMD EPYC).", "a search for a fragment's poses among spectators with the learned potential PET-MAD (139 atoms): 960 s on 16 vCPUs (AMD EPYC).", "r²SCAN+rVV10 single point on a slab in our DFT code, with a search for lower electronic states, 2 runs (138 to 139 atoms): 217 to 285 s each on 16 vCPUs (AMD EPYC).", "optB88-vdW single point on a slab in our DFT code, with a search for lower electronic states, 2 runs (138 to 139 atoms): 77 to 147 s each on 16 vCPUs (AMD EPYC, Intel Xeon).", "RPBE single point on a slab in our DFT code, with a search for lower electronic states, 2 runs (138 to 139 atoms): 59 to 62 s each on 16 vCPUs (AMD EPYC).", "rev-vdW-DF2 force constants of an adsorbate by finite differences in our DFT code (139 atoms): 338 s on 16 vCPUs (Intel Xeon)."]}